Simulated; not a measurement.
{"formula": "Sc3Rh4P4", "space_group": "Immm", "property": "Bader charges", "method": {"name": "r²SCAN, with Bader's analysis of the density", "program": "our DFT code", "known_error": "In our tests on over 100 crystals, our DFT code's and VASP's mean charges of an element differed by 0.01 e in the median, and by about 0.3 e at most, in perchlorates, where our DFT code's match a calculation with all the electrons."}, "notes": ["Sites are numbered by element in the order of the structure's list, and are given only where an element's atoms differ by 0.05 e or more.", "A Bader charge is not an oxidation state: in a salt it's usually smaller, and in an alloy it also counts how the atoms share the space.", "Our own script averages the atoms' charges, and gives any maximum of the density on a bond between two like atoms of a non-metal or metalloid to those atoms.", "Electrons between the atoms, as in an electride, count as an atom's unless the density has a maximum there."], "structure": {"cell": {"a": 3.818, "b": 6.771, "c": 12.711}, "sites": [["Sc", "2a", 0, 0, 0], ["Sc", "4j", 0.5, 0, 0.3801], ["Rh", "8l", 0, 0.2961, 0.3265], ["P", "4h", 0, 0.1973, 0.5], ["P", "4i", 0, 0, 0.2209]], "relaxed_in": "r²SCAN", "starting_structure": "a calculated one from the Alexandria database"}, "values": {"mean_charges_e": {"Sc": 1.62, "Rh": -0.45, "P": -0.77}, "charges_of_unlike_sites_e": {"Sc1": 1.66, "Sc2": 1.6, "P1": -1.06, "P2": -0.48}, "mean_basin_volumes_Å3": {"Sc": 10.3, "Rh": 16.4, "P": 16.9}}, "ground_state": {"method": "r²SCAN", "program": "our DFT code", "energy_above_hull_meV_per_atom": 23, "magnetic_order": "none"}, "run_times": {"this_property": ["Our DFT code, r²SCAN single point with Bader charges (11 atoms, 540 k-points): 29 s on 4 vCPUs (AMD EPYC)."]}}